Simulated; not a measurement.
{"formula": "Zn3PCl3", "space_group": "Pm", "property": "spin–orbit splittings at the band edges", "method": {"name": "r²SCAN with spin–orbit coupling", "program": "dft", "known_error": "In our tests on 11 semiconductors with no atom heavier than tellurium, r²SCAN's split-off energies were typically 5% under the measured ones (in Carrier and Wei, arXiv:cond-mat/0403409), while its gaps are usually too narrow, and its spin splittings have had only one test against measurement (Sakano et al., arXiv:1205.3005)."}, "notes": ["The bands, and so the gap, were made self-consistent with spin–orbit coupling, with no atom moved.", "The remaining notes are on the crystal's structure and ground state.", "The gap in r²SCAN+rVV10 is typically 20 to 30% too narrow, by our tests."], "caution": "The crystal's structure or ground state is in some doubt; see the notes after the results.", "values": {"r²SCAN_gap_without_the_coupling_eV": 2.13, "r²SCAN_gap_with_the_coupling_eV": 2.13, "valence_top_at": "Γ", "conduction_bottom_at": "Γ", "valence_spin_splitting_meV": 0, "valence_spin_splitting_coefficient_α_eV_Å": "under 0.05", "conduction_spin_splitting_meV": 0, "conduction_spin_splitting_coefficient_α_eV_Å": "under 0.05"}, "structure": {"cell": {"a": 6.364, "b": 3.927, "c": 6.586, "beta": 88.13}, "sites": [["Zn", "1a", 0, 0, 0], ["Zn", "1a", 0.5054, 0, 0.7334], ["Zn", "1b", 0.0517, 0.5, 0.5551], ["P", "1a", 0.155, 0, 0.6868], ["Cl", "1a", 0.6425, 0, 0.0517], ["Cl", "1b", 0.1031, 0.5, 0.1896], ["Cl", "1b", 0.6628, 0.5, 0.5694]], "relaxed_in": "r²SCAN+rVV10", "starting_structure": "a calculated one, made by putting other elements into a structure from the Materials Project or the Crystallography Open Database and relaxing it with the learned potential PET-OMat"}, "ground_state": {"method": "r²SCAN+rVV10", "program": "dft", "energy_above_hull_meV_per_atom": 3, "magnetic_order": "none"}, "notes_on_the_results": {"notes": ["Without the coupling, neither edge is a threefold level that lies clear of the other bands, so no split-off energy is given.", "Spins at the valence edge: the band's two branches lie within 1 meV of each other. Near Γ they have no splitting that is linear in k, or one with a coefficient under 0.05 eV Å. The fit gives about 0.044, which is too small to be resolved here.", "Spins at the conduction edge: the band's two branches lie within 1 meV of each other. Near Γ they have no splitting that is linear in k, or one with a coefficient under 0.05 eV Å.", "The remaining notes are on the crystal's structure and ground state.", "Learned potentials relaxed some other structures of this formula and put them higher, and DFT didn't calculate them, so one may still be lower."]}, "run_times": {"this_property": ["r²SCAN single point, 2 runs (7 atoms): 12 s (54 k-points) and 24 s (224 k-points) on 4 vCPUs (Intel Xeon).", "r²SCAN single point with band energies, 2 runs (7 atoms, 54 k-points): 11 s (bands at 5 k-points) and 17 s (bands at 117 k-points) on 4 vCPUs (Intel Xeon).", "r²SCAN+SOC single point with band energies (7 atoms, 54 k-points, with a search for the band edges over many further k-points): 24 s on 16 vCPUs (Intel Xeon).", "Together these used 11 vCPU-minutes."]}}